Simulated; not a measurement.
{"fragment": "H2", "formula": "H2", "covered_by": "(Cp)*, 4 in the cell, or 2.2 a nm²", "abbreviations": {"Cp": "cyclopentadienyl, C5H5"}, "face": "Ir(211)", "about": "Part of a network of reactions for the thermal atomic layer deposition of Ir on itself. The slab was cut from the crystal at rev-vdW-DF2's lattice (a = 3.859 Å), and is 8.5 Å thick, with its lowest 50% of atoms held. It has (111) terraces three atoms wide, between (100) steps. In rev-vdW-DF2's tests of this slab with Cl, CO and an adatom, a finer k-mesh than the energies' moved an energy of adsorption by up to 0.008 eV (0.4%), a wider cell (where the site was the same) by 0.009 eV (0.5%), and more held layers by 0.02 eV (1.2%), where the percentages are of those energies' mean size.", "method": "Plane-wave PAW DFT in our DFT code. rev-vdW-DF2 made the structures and vibrations, from starts that learned potentials proposed, and r²SCAN+rVV10, optB88-vdW and RPBE are single points on those structures. optB88-vdW is close kin to rev-vdW-DF2, so their agreement shows little. RPBE has no dispersion, so it binds large fragments too weakly, to the slab and to each other. A star marks what is adsorbed. Energies are electronic, with no zero-point energy unless they say so. PET-MAD ran with D3 dispersion. The slab is Ir120, with its lowest 60 atoms held, in a cell of 1.82 nm² by 25 Å, with a dipole correction. Its k-mesh is 2×2 shifted for structures and 2×2 shifted for energies, which are extrapolated from a Gaussian smearing of 0.2 eV. Each energy had a search for lower electronic states. rev-vdW-DF2's also tested for a magnet, and the other methods have spin only where it found one. In a bond or a structure the slab's atoms are marked (s) and the layer's (l), and z is from the slab's highest atom under the layer alone. Atoms count as bonded within 1.22 times the sum of their covalent radii plus 0.1 Å, and hollows of different stacking aren't told apart. Wavenumbers are with the slab held still, so by the reduced mass the stretch of a bond to one of its atoms is too low, by up to about half where that atom is much the lighter. The layer is held still too, so the stretch of a heavy atom's bond to one of its light atoms can be several times too low. The layer's copies are spectators, and whatever the equation names is added to them. Every structure has that same count, which stay whole on the slab but are arranged anew, and its energy is taken against the layer alone, as its own search arranged it, which needn't be the lowest way. What is added can squeeze the spectators into the rest of a small cell, which can cost more than on a wide face at this coverage. Only a metal atom that is added, bare or in a complex, may bond to spectators, and not if one of its ligands is their like. Any other bond to one counts as another species, and so as another step. Whether such a layer would form, or last at a process's temperature, isn't tested here.", "the_layer_alone_in_rev-vdW-DF2": {"copies_by_their_bonds": {"C to 1 Ir (×5)": 4}}, "known_errors": ["Against 9 binding energies of H, O and small molecules on Ru, Rh and Ir, derived from measurements, the mean absolute error was 0.33 eV (29% of the mean size) in rev-vdW-DF2, 0.49 (43%) in r²SCAN+rVV10, 0.33 (29%) in optB88-vdW and 0.29 (25%) in RPBE. In rev-vdW-DF2, all of them were too strong. RPBE's error is mostly that of NH₃ and two alkanes, which it binds too weakly or not at all. In rev-vdW-DF2, 7 differences between them of over 0.2 eV (0.61 on average) were 25% off, and 100% had the right sign. So rev-vdW-DF2 missed our pass mark (0.2 eV and 25%, with differences under 50% off and 85% right in sign). Trends between faces are barely tested. No measured case had a halogen, a precursor or a large ligand, or was on Mo or a compound.", "That check is of clean faces. Among spectators only two values were checked, water's binding among O on Ru and CO's barrier to burning among O on Rh (with 0.44 of a layer, against the measured 0.5), and the mean absolute error was 0.18 eV (20% of the mean size) in rev-vdW-DF2, 0.33 (37%) in r²SCAN+rVV10, 0.18 (21%) in optB88-vdW and 0.27 (30%) in RPBE. These are too few for a pass.", "A lower arrangement may exist. A fragment that is no step's reactant has seldom had such a start.", "Of 161 random states and tops on covered faces, a search twice as long from another seed found one lower by over 0.1 eV for 29 (18%), by 1.12 eV at most, and only a higher one for 25. It found one for 1 of the 2 that had none.", "In 14 random cases with no spin in the narrower cells, VASP's r²SCAN+rVV10 gave the saddles' heights over their two ends within 0.008 eV of this program's on average (1.0% of their mean size), and 0.04 eV at worst."], "search": "The learned potential PET-MAD relaxed 56 starts, and then 32 changes to the lowest. The starts brought the free molecule down onto the layer or into a hole in it, or took its poses from the clean face, so a lower form may lie behind a barrier. Some were set aside, as it broke up (10 starts). Another learned potential relaxed the lowest again. DFT relaxed 4 of the proposed structures.", "reaction": "H2(g) → H2*", "its_energy_eV": {"covered": {"rev-vdW-DF2": -0.13, "r²SCAN+rVV10": -0.13, "optB88-vdW": -0.15, "RPBE": 0.01, "range": "0.16 eV, 152% of their mean size (0.02 eV without RPBE)", "signs": "too near zero to tell"}}, "in_rev-vdW-DF2": {"bonded": "it lies clear of the slab", "bonds_to_the_slab_Å": "none, and the nearest contact is 3.57 Å", "own_bonds_Å": {"H1–H2": 0.76}, "bader_charge_e": -0.02, "bader_charges_e": {"H1": 0.02, "H2": -0.04}, "work_function_eV": {"the_layer_alone": 3.96, "with_it": 3.96}, "wavenumbers_cm-1": "96 126 159 306 335 4193", "to_the_nearest_spectators_Å": ["H1–H(l) 2.87", "H1–H(l) 2.90", "H2–H(l) 2.91"], "structure_Å": "H1 0.00 0.00 2.08; H2 0.09 0.00 2.83; H(l) 1.96 2.10 2.08; H(l) -1.72 -2.31 2.47; H(l) 2.97 0.37 2.53"}, "notes": ["So that value says nothing of the layer's effect, and isn't given."], "doubts": ["Some of these results are doubtful; see the notes after them."], "notes_on_the_results": {"doubts": ["On PET-MAD 10 of 56 starts of H2* broke up, so it may split where it reaches the slab, as most of those starts put it in a ready hole in the layer. Its state is only the lowest that stayed whole."]}, "run_times": ["a search for a fragment's layers with the learned potential PET-MAD (220 atoms): 7,544 s on 16 vCPUs (AMD EPYC).", "anneals by molecular dynamics, and relaxations with a learned potential, and not DFT (160 atoms): 111 s on one shared H100.", "relaxations with a learned potential, and not DFT, 2 runs (160 to 162 atoms): 2 to 3 s each on one shared H100.", "rev-vdW-DF2 relaxation of a slab in our DFT code, 8 runs (160 to 162 atoms): 507 to 1,036 s each on 16 vCPUs (AMD EPYC, Intel Xeon).", "rev-vdW-DF2 single point on a slab in our DFT code, with a search for lower electronic states, 4 runs (160 to 162 atoms): 91 to 656 s each on 16 vCPUs (AMD EPYC, Intel Xeon).", "a search for a fragment's poses with the learned potential PET-MAD (122 atoms): 395 s on 16 vCPUs (AMD EPYC).", "a search for a fragment's poses among spectators with the learned potential PET-MAD (162 atoms): 480 s on 16 vCPUs (AMD EPYC).", "r²SCAN+rVV10 single point on a slab in our DFT code, with a search for lower electronic states, 2 runs (160 to 162 atoms): 277 to 765 s each on 16 vCPUs (AMD EPYC, Intel Xeon).", "optB88-vdW single point on a slab in our DFT code, with a search for lower electronic states, 2 runs (160 to 162 atoms): 146 to 251 s each on 16 vCPUs (AMD EPYC, Intel Xeon).", "RPBE single point on a slab in our DFT code, with a search for lower electronic states, 2 runs (160 to 162 atoms): 97 to 147 s each on 16 vCPUs (Intel Xeon).", "rev-vdW-DF2 force constants of an adsorbate by finite differences in our DFT code (162 atoms): 599 s on 16 vCPUs (AMD EPYC)."]}